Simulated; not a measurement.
{"formula": "Y2ScAg3", "space_group": "P4/mmm", "property": "orbital make-up of the electronic states", "method": {"name": "r²SCAN, with Löwdin's projections of the states", "program": "our DFT code", "known_error": "In our tests on 61 crystals, our DFT code and VASP agreed within 0.05 eV on a centre and 1 point on a share nine times in ten, but another choice of orbitals often changes a share by 10 to 60% of itself, and typically moves a centre by 0.1 eV, or by 0.3 for an early metal's d and 0.7 for a metal's p."}, "notes": ["Our DFT code projects the states on free atoms' orbitals, made orthogonal by Löwdin's method, and our own script averages over energy, so counts and shares are approximate.", "A shell's centre is the mean energy of the middle 80% of its filled states, over all its element's atoms, and its marks are the means around their 10% and 90% points. Its count includes its share of the bonds, so a formally empty shell has one too.", "Energies are from the Fermi level, and states are counted down to −12 eV, or −17 for Y 4d and Sc 3d. A shell may have gaps between its marks, so its centre is a mean and needn't be a level. Weight in a distant band can pull a mark far out, and the centre too.", "Densities of states are of both spins, and are converged to about 5%, except beside narrow peaks and in dips. Those at the Fermi level are averaged over about 0.1 eV, so beside a steep edge they take in its tail.", "The rest of the states lies in shells that aren't named, such as most elements' outer s, or in no orbital, as between the atoms. Most metals' empty p shells aren't projected on, so their neighbours' counts and shares take in part of that weight.", "The d shells of Y and Sc are wide enough to take in part of the neighbours' states, so their weight in the filled states and at the Fermi level can be too high."], "values": {"filled_shells": {"Y 4d": {"electrons_per_atom": 2.2, "centre_eV": -1.92, "lower_mark_eV": -5.3, "upper_mark_eV": -0.3}, "Sc 3d": {"electrons_per_atom": 1.8, "centre_eV": -1.7, "lower_mark_eV": -5.3, "upper_mark_eV": -0.2}, "Ag 4d": {"electrons_per_atom": 9.7, "centre_eV": -5.28, "lower_mark_eV": -5.7, "upper_mark_eV": -4.7}}, "states_at_the_fermi_level_per_eV_per_atom": 0.6, "mean_states_per_eV_per_atom_in_ranges_from_the_fermi_level": {"−1.5 to 0 eV": 0.59, "−0.3 to 0 eV": 0.61, "0 to 0.3 eV": 0.7, "0 to 1.5 eV": 0.99}, "shares_at_the_fermi_level_percent": {"Y 4d": 44, "Sc 3d": 25, "Ag 4d": 5, "the rest": 27}, "states_at_the_fermi_level_per_eV_per_atom_of_its_element": {"Y 4d": 0.78, "Sc 3d": 0.89, "Ag 4d": 0.057}}, "structure": {"cell": {"a": 3.554, "c": 10.67}, "sites": [["Y", "2g", 0, 0, 0.3268], ["Sc", "1a", 0, 0, 0], ["Ag", "1d", 0.5, 0.5, 0.5], ["Ag", "2h", 0.5, 0.5, 0.1478]], "relaxed_in": "r²SCAN", "starting_structure": "a calculated one from the Alexandria database"}, "ground_state": {"method": "r²SCAN", "program": "our DFT code", "energy_above_hull_meV_per_atom": 10, "magnetic_order": "none"}, "notes_on_the_results": {"notes": ["Within 1.5 eV of the Fermi level the density of states, per eV and atom and averaged over about 0.1 eV, is highest (1.88) at +0.60 eV. It stays above half of that from +0.33 to +0.78 eV. Within 1.5 eV of the Fermi level it is lowest (0.16) at +0.95 eV."]}, "run_times": {"this_property": ["Our DFT code, r²SCAN single point with density of states (6 atoms, 400 k-points, 2,166-point k-mesh for the density of states): 28 s on 4 vCPUs (AMD EPYC)."]}}